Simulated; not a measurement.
{"formula": "Mg4Al5", "space_group": "P6_3/mmc", "property": "relaxed structure and formation energy", "method": {"name": "r²SCAN", "program": "dft", "known_error": "On alloys and other crystals with few anions or none in our tests, it missed measured formation enthalpies by 0.05 eV per atom and volumes by 1.5% on average. Its competing phases and elements may have used any of our builds. Put on one zero, their energies agreed within 0.13 meV per atom in nine of ten, but about one magnetic run in fifty ended in another state."}, "notes": ["A learned potential took the relaxation's first steps, and DFT finished it. No distortion of lower symmetry was looked for, except any that an order of spins or orbitals brings, so the crystal may be unstable against one.", "The hull is built from a list of measured and predicted phases of these elements, in the same method. Most of those were relaxed by a learned potential and then loosely by DFT, which in a few left the potential's cell as it was.", "The states at the Fermi level are averaged over about 0.1 eV.", "A label such as Mg1 counts that element's sites, in the structure's order.", "The formation energy is relative to hcp Mg and fcc Al.", "Our list of phases has no other structure of this formula, so none was compared."], "structure": {"cell": {"a": 5.247, "c": 15.713}, "sites": [["Mg", "4e", 0, 0, 0.1495], ["Mg", "4f", "1/3", "2/3", 0.0735], ["Al", "4f", "1/3", "2/3", 0.606], ["Al", "6h", 0.4978, 0.9956, 0.25]], "relaxed_in": "r²SCAN", "before_relaxation": {"source": "a guess, made by putting other elements into another crystal's structure, and relaxing or resizing it with learned potentials", "space_group": "P6_3/mmc", "cell": {"a": 5.255, "c": 15.511}, "sites": [["Mg", "4e", 0, 0, 0.1466], ["Mg", "4f", "1/3", "2/3", 0.0758], ["Al", "4f", "1/3", "2/3", 0.605], ["Al", "6h", 0.4986, 0.9972, 0.25]]}}, "values": {"formation_energy_eV_per_atom": 0.073, "energy_above_hull_meV_per_atom": 88, "cohesive_energy_eV_per_atom": 2.68, "band_gap_eV": 0.0, "states_at_fermi_level_per_eV_per_atom": 0.41, "unenhanced_sommerfeld_coefficient_mJ_per_K2_per_mol_of_atoms": 0.97, "density_g_per_cm3": 2.06, "volume_Å3_per_atom": 20.82, "magnetic_order": "none", "dimensions_of_bonding": 3, "is_polar": false, "nearest_neighbours_Å": {"Al–Al": 2.59, "Mg–Al": 2.82}, "neighbours": {"Mg1": "9 Al (6 at 3.06 and 3 at 3.11 Å) and 4 Mg (1 at 3.16 and 3 at 3.26 Å)", "Mg2": "7 Al (1 at 2.82, 3 at 3.07 and 3 at 3.15 Å) and 3 Mg at 3.26 Å", "Al1": "3 Al at 2.73 Å and 7 Mg (1 at 2.82, 3 at 3.07 and 3 at 3.11 Å)", "Al2": "6 Al (2 at 2.59, 2 at 2.66 and 2 at 2.73 Å) and 6 Mg (4 at 3.06 and 2 at 3.15 Å) [icosahedron]"}, "lowest_mixture_of_other_formulas": [{"formula": "MgAl2", "space_group": "P6_3/mmc", "share_of_atoms": 0.583, "formation_energy_eV_per_atom": -0.012, "structure_is_from": "the Materials Project"}, {"formula": "Mg3Al2", "space_group": "P4_132", "share_of_atoms": 0.417, "formation_energy_eV_per_atom": -0.018, "structure_is_from": "OQMD"}], "energy_above_that_mixture_meV_per_atom": 88}, "notes_on_the_results": {"notes": ["The relaxed crystal is itself among the listed phases, one built by analogy with a form of Ba₄Al₅.", "No lower state came from starting with parallel or opposed spins."]}, "run_times": {"relaxation_and_ground_state": ["The learned potential PET-MAD, first guess at the structure, which DFT may not use (18 atoms): 11 s on 4 vCPUs (AMD EPYC).", "r²SCAN single point, 2 runs (18 atoms): 8 s (147 k-points, light settings) and 12 s (50 k-points, spin-polarised) on 4 vCPUs.", "r²SCAN single point, 8 runs (18 atoms): from 6 s (400 k-points) to 14 s (147 k-points, spin-polarised, light settings) on 16 vCPUs, summing to 68 s.", "r²SCAN relaxation, 2 runs (18 atoms): 10 s (147 k-points, 5 steps) and 11 s (400 k-points, 4 steps) on 16 vCPUs (AMD EPYC).", "r²SCAN single point with band energies (18 atoms, 192 k-points, bands at 87 k-points): 10 s on 16 vCPUs (AMD EPYC).", "Together these used 28 vCPU-minutes."]}}